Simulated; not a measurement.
{"formula": "Rh2TeSCl2", "space_group": "Cm", "property": "relaxed structure and formation energy", "method": {"name": "r²SCAN+rVV10", "program": "dft", "known_error": "On layered crystals in our tests, it missed measured formation enthalpies by 0.08 eV per atom and volumes by 1.9% on average. Its competing phases and elements may have used any of our builds. Put on one zero, their energies agreed within 0.13 meV per atom in nine of ten, but about one magnetic run in fifty ended in another state."}, "notes": ["A learned potential took the relaxation's first steps, and DFT finished it. No distortion of lower symmetry was looked for, except any that an order of spins or orbitals brings, so the crystal may be unstable against one.", "The values with spin–orbit coupling rest on a further run, with no atom moved. All the others leave it out.", "The hull is built from a list of measured and predicted phases of these elements, in the same method. Most of those were relaxed by a learned potential and then loosely by DFT, which in a few left the potential's cell as it was.", "In our tests the cohesive energies of 22 transition metals missed by 0.4 eV per atom on average, and a compound carries its elements' errors in proportion.", "A label such as Rh1 counts that element's sites, in the structure's order.", "The formation energy is relative to fcc Rh, trigonal Te, orthorhombic S₈ and Cl₂ molecules.", "Our list of phases has no other structure of this formula, so none was compared."], "caution": "Some of these results are doubtful; see the notes after them.", "structure": {"cell": {"a": 12.639, "b": 3.503, "c": 6.461, "beta": 115.84}, "sites": [["Rh", "2a", 0, 0, 0], ["Rh", "2a", 0.4956, 0, 0.4853], ["Te", "2a", 0.628, 0, 0.2793], ["S", "2a", 0.9048, 0, 0.2349], ["Cl", "2a", 0.1101, 0, 0.7691], ["Cl", "2a", 0.3702, 0, 0.71]], "relaxed_in": "r²SCAN+rVV10", "before_relaxation": {"source": "a calculated one from the Open Quantum Materials Database", "space_group": "Cm", "cell": {"a": 13.2, "b": 3.537, "c": 6.535, "beta": 116.49}, "sites": [["Rh", "2a", 0, 0, 0], ["Rh", "2a", 0.497, 0, 0.486], ["Te", "2a", 0.6233, 0, 0.2811], ["S", "2a", 0.9104, 0, 0.2358], ["Cl", "2a", 0.1063, 0, 0.7721], ["Cl", "2a", 0.3741, 0, 0.7031]]}}, "values": {"formation_energy_eV_per_atom": -0.718, "energy_above_hull_meV_per_atom": 34, "cohesive_energy_eV_per_atom": 4.03, "band_gap_eV": 0.92, "gap_is_direct": false, "least_direct_gap_eV": 0.93, "density_g_per_cm3": 5.63, "volume_Å3_per_atom": 21.46, "magnetic_order": "none", "formation_energy_with_spin_orbit_eV_per_atom": -0.714, "band_gap_with_spin_orbit_eV": 0.9, "least_direct_gap_with_spin_orbit_eV": 0.92, "dimensions_of_bonding": 2, "is_polar": true, "nearest_neighbours_Å": {"Rh–S": 2.31, "Rh–Cl": 2.44, "Rh–Te": 2.53}, "neighbours": {"Rh1": "1 S at 2.31 Å, 3 Cl (1 at 2.44 and 2 at 2.57 Å) and 2 Te at 2.53 Å [RhSCl₃Te₂ octahedron, angles 83 to 97°]", "Rh2": "2 S at 2.32 Å, 3 Cl (2 at 2.49 and 1 at 2.58 Å) and 1 Te at 2.55 Å [RhS₂Cl₃Te octahedron, angles 83 to 99°]", "Te": "3 Rh (2 at 2.53 and 1 at 2.55 Å)", "S": "3 Rh (1 at 2.31 and 2 at 2.32 Å)", "Cl1": "3 Rh (1 at 2.44 and 2 at 2.49 Å)", "Cl2": "3 Rh (2 at 2.57 and 1 at 2.58 Å)"}, "shortest_distances_of_other_pairs_Å": {"Rh–Rh": 3.5}, "lowest_mixture_of_other_formulas": [{"formula": "RhSCl", "space_group": "R-3m", "share_of_atoms": 0.5, "formation_energy_eV_per_atom": -0.799, "structure_is_from": "our own calculations"}, {"formula": "RhTeCl", "space_group": "C2/m", "share_of_atoms": 0.5, "formation_energy_eV_per_atom": -0.706, "structure_is_from": "the Materials Project"}], "energy_above_that_mixture_meV_per_atom": 34}, "notes_on_the_results": {"notes": ["Through its 2 Te, 1 S and 3 Cl, Rh1 shares edges with 6 Rh. Through its 1 Te, 2 S and 3 Cl, Rh2 shares edges with 6 Rh.", "The strongest bonds, judged by their lengths, form layers, and the shortest contact between those is Cl–Cl at 3.47 Å.", "No moments survive from a start with parallel spins.", "The band gap is indirect, from a point near k = (1.07, 0, −0.4) to the zone-boundary point k = (1, 0, −0.5). At their nearest, the two edges' k-points lie 0.13 Å⁻¹ apart. The least direct gap lies at the zone-boundary point k = (1, 0, −0.5). Here k is in the reciprocal axes of the conventional cell.", "In our tests on compounds of Rh, Ir, Pd, Pt or Au with oxygen or a halogen, so narrow a gap in r²SCAN+rVV10 was typically 45 to 65% narrower than HSE06's, which may itself be too wide."]}, "run_times": {"relaxation_and_ground_state": ["The learned potential PET-MAD, first guess at the structure, which DFT may not use (6 atoms): 13 s on 4 vCPUs (AMD EPYC).", "r²SCAN+rVV10 single point, 2 runs (6 atoms): 12 s (96 k-points) and 26 s (64 k-points, spin-polarised) on 4 vCPUs (Intel Xeon).", "r²SCAN+rVV10 relaxation (6 atoms, 64 k-points, 9 steps): 26 s on 4 vCPUs (Intel Xeon).", "r²SCAN+rVV10 relaxation (6 atoms, 324 k-points, 5 steps): 15 s on 16 vCPUs (Intel Xeon).", "r²SCAN+rVV10 single point with band energies (6 atoms, 200 k-points, bands at 279 k-points): 15 s on 16 vCPUs (Intel Xeon).", "r²SCAN+rVV10 single point with band energies (6 atoms, 200 k-points, bands at 31 k-points): 20 s on 4 vCPUs (Intel Xeon).", "r²SCAN+rVV10+SOC single point with band energies (6 atoms, 96 k-points, bands at 13 k-points): 10 s on 16 vCPUs (Intel Xeon).", "Together these used 17 vCPU-minutes."]}}